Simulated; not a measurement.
{"title": "Selective deposition: Ru(tmm)(CO)₃ [tricarbonyl(trimethylenemethane)ruthenium] on a layer of the inhibitor SiMe₃(NMe₂) [(dimethylamino)trimethylsilane] on a disordered RuO₂ layer on Ru(0001), with 3.8 OH per nm² (a model of ruthenium's native oxide)", "layer": {"each_molecule_binds_by": "SiMe₃(NMe₂) + H* → SiC₃H₉* + C₂H₇N", "molecules_in_the_full_cell": 4, "molecules_per_nm2": 2.5, "note": "The layer is taken as given here, whether or not it would form and last at a process's temperature."}, "notation": "A star marks what is bound to the surface, and an inhibitor's group is written as its formula in square brackets.", "series": [{"series": "Selective deposition: Ru(tmm)(CO)₃ [tricarbonyl(trimethylenemethane)ruthenium] on a layer of SiMe₃(NMe₂) [(dimethylamino)trimethylsilane] on each surface", "what_changes": "the surface"}, {"series": "Selective deposition: each precursor on a layer of SiMe₃(NMe₂) [(dimethylamino)trimethylsilane] on a disordered RuO₂ layer on Ru(0001), with 3.8 OH per nm² (a model of ruthenium's native oxide)", "what_changes": "the precursor"}, {"series": "Selective deposition: Ru(tmm)(CO)₃ [tricarbonyl(trimethylenemethane)ruthenium] on a layer of each inhibitor on a disordered RuO₂ layer on Ru(0001), with 3.8 OH per nm² (a model of ruthenium's native oxide)", "what_changes": "the inhibitor"}], "method": {"slab": "The slab has 3 atomic layers of the metal, of which the lowest is held at the bulk's places, under 16 formula units of RuO₂ that a learned potential cooled from 1400 K. r²SCAN+rVV10 chose the places of three split water molecules, and then relaxed shaken forms and the potential's annealed ones, until 60 further shakes gained under 0.02 eV. Learned potentials proposed the layer's packing. For this record DFT relaxed all but the 25 held atoms of the slab's 180 (Ru₉₁Si₄C₁₂H₃₈O₃₅), in a periodic cell of 13.49 by 13.49 Å at 120° (1.57 nm²) that is 30 Å high. Those atoms and that height are the full layer's.", "dft": "Plane-wave PAW DFT, with a cutoff of 540 eV (around which the plane waves fade out), the single k-point (0.25, 0.25), Gaussian smearing of 0.2 eV and a dipole correction. Each gas is one molecule in a box, at the same cutoff. Structures were converged on r²SCAN+rVV10's own forces, to 0.05 eV/Å, or at worst 0.1, unless a doubt says otherwise, by our optimiser, in which a learned potential only chooses the next point. Each energy is then a single point with a search for lower electronic states, magnetic ones included. The values in optB88-vdW and rev-vdW-DF2 are such single points on r²SCAN+rVV10's structures, and not those methods' own minima or saddles.", "search": "The structures were proposed by the potential PET-MAD (PET-MAD-S 1.6, learned from r²SCAN without spin), with D3(BJ) added. For binding, the whole precursor was dropped on the layer from up to 28 starts, and the lowest were briefly annealed with the layer. A reaction's own start counts as bound too, unless the potential's way in to it has a hump that would hinder it. A lower start behind such a hump is noted, or listed as a reaction if it binds by over 1.8 eV. Each search's energies count from the lowest, in DFT, of a few forms of the layer alone, among them any lower one that it had itself made. These reactions were searched, unless a note says otherwise: the sort that is fastest on the clean face and up to two others, at the roomiest places that the layer leaves, and the likeliest of a few sorts of attack on the inhibitor. For each, the precursor was lowered into the layer from up to 28 starts, held with its bonds half made, and annealed. The lowest structures were climbed to saddles, or scanned along those bonds. Where the top was low, the precursor was also drawn back out by stages, to look for a higher point on its way in. DFT then converged the best path's top and its products, but didn't follow the path between them. A saddle has a negative curvature in DFT along the reacting bonds, and may have soft unstable motions besides. Where none was reached, the top is a structure that springs held, without the springs' energy, which can lie above or below the true saddle. Where the way in has a top too, the values are for the one whose free energy at 500 K is estimated to be higher, and each rate takes whichever is higher by its own method and temperature. A second learned potential also annealed some of the best structures, and its structure is used where DFT found that clearly lower. A lower pose or path, or another reaction altogether, may exist.", "states": "All of these are r²SCAN+rVV10's, unless a key names another method. An atom's number is its place in the cell, and a bonded neighbour is any atom within about 1.3 times the sum of the covalent radii, which at a saddle can be a mere contact. Energies count from the surface before the step, with any arriving gas far away. Atoms' moments are Hirshfeld's. The dipole is the whole cell's, and is positive where its positive end is on top. The room above a site is the mean distance to the inhibitors' nearest heavy atom from points 1.5, 3 and 4.5 Å above it, each counted up to 6 Å. Positions are those of the precursor and the atoms that hold it, with the vacuum along +z.", "rates": "Rates are by transition-state theory, from each named method's energies on r²SCAN+rVV10's structures, with a value for each temperature. The spread is the range of the methods' logarithms. rev-vdW-DF2 and optB88-vdW are close kin, so their agreement shows little. Gases are ideal, with their translation, rigid rotation, symmetry number and spin. Estimated vibrations come from a rule of ours, which turns a gas's rigid motions into soft vibrations and is fitted to calculated ones, so their prefactors are only typical ones. On 919 calculated states, most of them outside that fit, it misses the free energy's thermal part by 12% on average (about 13-fold in a rate at 280 °C), and by far more with bulky ligands, so it's shifted to match a like calculated state where there is one. For a bulky precursor that is bonded or reacting on an insulator's layer, that shift instead comes from fits of ours to how tightly its structure is held, made on about 4,000 calculated states. With each face left out in turn, they miss those states' thermal part by 5% on average (about threefold in a rate at 250 °C). They're less sure in the most crowded states, and at a top that is no saddle. On a conductor's layer the same fits are used, and are less sure, since they were made on insulators. They're corrected there by half of their mean miss on the clean face, for that precursor or else for others. Every site is taken to cover 0.2 nm², to match the calculated one, to ignore its neighbours and to trap each molecule that strikes it while it's empty. Desorption follows from that by detailed balance. “At once” marks a constant over kT/h, about 10¹³ s⁻¹, where this theory fails and no spread is given. A reaction's rate is how fast an unreacted site is converted for good, if that were its only reaction. A product can fall back until its by-product leaves, or until a further step uses it up, which is assumed to take a second. Only the time that a site spends unreacted is counted, so a rate can exceed that step's. The rate includes the wait for a molecule, so it can't exceed the collisions, and methods that all reach that limit may still differ on the barrier. Tunnelling, other conformers and a weakly bound molecule's free gliding are left out, so the spread isn't the whole error. These are single steps on an ideal face, and not rates of growth."}, "known_errors": ["This method's transition states missed our check against measurements: r²SCAN+rVV10 put 18 of 19, mostly of small molecules on silicon and metals, lower against the gas than experiments do, and was off by 0.38 eV on average (76% of their mean size, or 3.7 decades in a rate at 250 °C), and rev-vdW-DF2 by 0.30 eV (59%). A second check judged r²SCAN+rVV10's mean errors by pass marks that we fixed beforehand. Its measurements are mostly of small molecules, and its desorptions mostly of weakly bound ones, near 200 K. The 55 free-energy barriers to desorption from metals were 22% off, mostly too high, which passes, but is no better than guessing one value for all (rev-vdW-DF2 was 30% off, mostly too low, and misses). Without Au and Ag r²SCAN+rVV10's error is 32%, which would miss. The 31 on bare oxides and graphite were 18% off, which passes (rev-vdW-DF2 was 29% off, and misses). The 20 prefactors of desorption were 1.5 decades off, mostly too high, which only just passes, but is no better than guessing one value for all. The 16 free-energy barriers to a first reaction on metals were 26% off, mostly too low, which misses (rev-vdW-DF2 was 26% off, mostly too low, and misses). The 14 free-energy barriers to a layer's decomposition on metals were 51% off, mostly too high, which misses, and is no better than guessing one value for all (rev-vdW-DF2 was 50% off, and misses). The worst was four times too high, in a perfect layer that left its fragments no free site, and 3 more layers gave no value. The 10 chances that a precursor reacts at a collision were 4.2 decades off, too high in 8, which misses, and is no better than guessing one value for all (rev-vdW-DF2 was 4.0 decades off, too high in 8, and misses). About half of those references are our estimates from the dose that saturates a face, whereas the calculation is for its best site. The 12 chances that H₂ or CH₄ reacts at a collision with a metal were 1.6 decades off, too high in 12, which passes (rev-vdW-DF2 was 1.0 decades off, too high in 10, and passes). The 43 full layers' densities were 27% off, which misses. On metals the outcome was right for 42 of 43 molecules that react on heating, and 18 of 27 that leave whole, which misses. Another 5 of its slowest cases hadn't ended. No rate was checked for a precursor of Mo, Ru or Hf, on a native oxide, or for any precursor on a layer.", "The layer is one packing in a small periodic cell, on an ideal slab, and a missing molecule repeats in every cell. A real layer has a range of gaps, and boundaries and dirt, and can spread aside to make room. A co-reactant can also change it, as by hydrolysing a silane's remaining ligands. So these numbers don't say whether a real film grows. No barrier in a layer has been checked against a measurement.", "Forty cases on layers were searched again, from another seed and with twice the effort. In r²SCAN+rVV10, 76 bound states moved by 0.06 eV on average (5% of the binding), and three were lower by 0.2 to 0.9 eV. 126 reactions' tops moved by 0.15 eV (13% of their mean distance from the gas's level): 12 were lower by 0.2 to 1.3 eV, and 14 higher by 0.2 to 1.0. So the fastest rate at 250 °C moved over a hundredfold on 17 of 75 faces. Both searches share their potentials and their rules for sites, and can miss the same path.", "Outside the rates, energies are electronic ones, extrapolated to no smearing, with no zero-point, thermal or entropy terms and no spin–orbit coupling. They hold for this slab and coverage, and the slab's size wasn't varied for this case.", "These are calculated steps on ideal slabs, and no forecast of whether or where a film grows, even where the methods agree. A rule that we built on such steps called 22 of 50 published cases of selective deposition rightly (44%), where always saying “no selectivity” gets 25."], "on_the_full_layer": {"the_layer_alone": {"room_above_the_roomiest_site_Å": 2.9, "moments_muB": {"cell": -2.31}, "work_function_eV": 4.92, "cell's_moment_by_method_muB": {"r²SCAN+rVV10": 2.3, "rev-vdW-DF2": 0.0, "optB88-vdW": 0.1}, "dipole_e_Å": 0.3}, "binding": {"value": {"quantity": "adsorption energy of the whole precursor, which is negative where it binds", "eV": {"r²SCAN+rVV10": -0.54, "optB88-vdW": -0.67, "rev-vdW-DF2": -0.43}, "agreement": "The slab's 3 methods with dispersion agree on the sign, and span 0.24 eV, or 44% of r²SCAN+rVV10's value."}, "held_by": "no bond or hydrogen bond, going by distances", "shortest_distances_Å": {"its H to an inhibitor's C": 2.58}, "height_of_its_Ru_above_the_undisturbed_layer's_highest_heavy_atom_Å": 2.1, "bader_charge_of_the_bound_molecule_e": -0.02, "notes": ["In optB88-vdW the atoms' moments differ much from r²SCAN+rVV10's in the bound precursor and the layer alone.", "In rev-vdW-DF2 the atoms' moments differ much from r²SCAN+rVV10's in the bound precursor and the layer alone."]}, "reactions": [{"sort": "addition of the face's O–H to its tmm ligand and its Ru", "equation": "O–H* + Ru(tmm)(CO)₃ → O–Ru(CO)₃(tmm·H)*"}, {"sort": "loss of its CO to the gas", "equation": "Ru(tmm)(CO)₃ → Ru(tmm)(CO)₂* + CO"}], "not_searched": ["No attack on the inhibitor was searched, since none of the usual sorts suits it and this precursor.", "The clean face's reaction Ru(tmm)(CO)₃ → Ru(CO)₃* + tmm* wasn't searched here.", "The clean face's reaction Ru(tmm)(CO)₃ → C₇H₅O₃Ru* + H*, by C–H scission wasn't searched here.", "The clean face's reaction Ru(tmm)(CO)₃ → Ru(tmm)(CO)₂* + CO*, and then CO leaves to the gas wasn't searched here."], "rates": {"celsius": [150, 250, 350], "gas_pressure_Pa": 10, "log10_collisions_with_a_site_per_second": [4.2, 4.2, 4.1], "the_whole_molecule": {"vibrations": "estimated", "entropy_of_adsorption_J_per_mol_K_at_250_C_and_1_bar": -184, "desorption": {"log10_rate_constant_per_second": {"r²SCAN+rVV10": [12.4, "at once", "at once"], "rev-vdW-DF2": ["at once", "at once", "at once"], "optB88-vdW": [10.9, 12.2, 13.0]}}, "log10_share_of_sites_taken_if_it_did_not_react": {"r²SCAN+rVV10": [-8.2, -9.3, -9.9], "rev-vdW-DF2": [-9.5, -10.3, -10.8], "optB88-vdW": [-6.7, -8.0, -8.9], "spread": [2.8, 2.3, 1.9]}}, "reactions": [{"equation": "O–H* + Ru(tmm)(CO)₃ → O–Ru(CO)₃(tmm·H)*"}, {"equation": "Ru(tmm)(CO)₃ → Ru(tmm)(CO)₂* + CO"}]}}, "on_the_layer_with_one_molecule_missing": {"the_layer_alone": {"room_above_the_roomiest_site_Å": 5.1, "moments_muB": {"cell": -3.77}, "work_function_eV": 5.03, "cell's_moment_by_method_muB": {"r²SCAN+rVV10": 3.8, "rev-vdW-DF2": 0.0, "optB88-vdW": 0.1}, "dipole_e_Å": 0.21}, "binding": {"value": {"quantity": "adsorption energy of the whole precursor, which is negative where it binds", "eV": {"r²SCAN+rVV10": -0.7, "optB88-vdW": -0.64, "rev-vdW-DF2": -0.18}, "agreement": "The slab's 3 methods with dispersion agree on the sign, and span 0.52 eV, or 74% of r²SCAN+rVV10's value."}, "held_by": "bonding of its C to the face's Ru and bonding of its Ru to the face's O", "shortest_distances_Å": {"its Ru to the face's O": 2.19, "its C to the face's Ru": 2.08}, "height_of_its_Ru_above_the_undisturbed_layer's_highest_heavy_atom_Å": -0.4, "bader_charge_of_the_bound_molecule_e": 0.54, "changes_among_the_surface's_own_bonds": "Ru91–O117 parted", "notes": ["In optB88-vdW the atoms' moments differ much from r²SCAN+rVV10's in the bound precursor and the layer alone.", "In rev-vdW-DF2 the atoms' moments differ much from r²SCAN+rVV10's in the bound precursor and the layer alone."]}, "reactions": [{"sort": "addition of the face's O–H to its tmm ligand and its Ru", "equation": "O–H* + Ru(tmm)(CO)₃ → O–Ru(CO)₃(tmm·H)*, where the product has changes beyond this equation (1 CO parted from the Ru)", "outcome": "DFT converged a saddle, which in the learned potential leads from the whole precursor to the products. On the way in between the inhibitors, the potential found no hump that lay above both its own top of the reaction and a level 1.1 eV under the gas.", "doubts": ["Some of these results are doubtful; see the notes after them."], "values": [{"quantity": "energy of the saddle, from the layer and the gas apart", "eV": {"r²SCAN+rVV10": 0.57, "optB88-vdW": 0.6, "rev-vdW-DF2": 0.9}, "agreement": "The slab's 3 methods with dispersion agree on the sign, and span 0.33 eV, or 58% of r²SCAN+rVV10's value."}, {"quantity": "barrier, from the bound precursor to the saddle", "eV": {"r²SCAN+rVV10": 1.28, "optB88-vdW": 1.24, "rev-vdW-DF2": 1.09}, "agreement": "The slab's 3 methods with dispersion span 0.19 eV, or 15% of r²SCAN+rVV10's value."}, {"quantity": "that top less the same reaction's on the clean face, each from its own reactants apart, in its own cell and at its own best site, which needn't be the same one", "eV": {"r²SCAN+rVV10": 0.66, "optB88-vdW": 0.79, "rev-vdW-DF2": 0.8}, "agreement": "The slab's 3 methods with dispersion agree on the sign, and span 0.14 eV, or 21% of r²SCAN+rVV10's value."}, {"quantity": "reaction energy with all the products on the surface, from the layer and the gas apart", "eV": {"r²SCAN+rVV10": -0.31, "optB88-vdW": -0.24, "rev-vdW-DF2": 0.18}, "agreement": "The slab's 3 methods with dispersion disagree on the sign, and span 0.49 eV, or 158% of r²SCAN+rVV10's value."}], "notes": ["optB88-vdW's values are less sure, since the program warned of the reaction's top and the products on the surface (changed order, unconfirmed state).", "In optB88-vdW the atoms' moments differ much from r²SCAN+rVV10's in the reaction's top, the products on the surface and the layer alone.", "In rev-vdW-DF2 the atoms' moments differ much from r²SCAN+rVV10's in the reaction's top, the products on the surface and the layer alone."], "states": [{"state": "the reaction's top", "energy_eV": 0.57, "lengths_Å": {"H128–C172": 1.4, "Ru169–O81": 2.95, "O81–H128": 1.34, "Ru169–C172": 2.34}, "height_of_its_Ru_above_the_undisturbed_layer's_highest_heavy_atom_Å": 0.2, "other_changes_among_the_surface's_own_bonds": "O108–Ru121 formed, and Ru91–O117 parted", "bonded_neighbours_Å": {"O81": "Ru121 1.97, Ru91 2.03", "H128": "C172 1.40", "Ru169": "C182 1.86, C184 1.90, C171 2.06, C173 2.20, C170 2.29, C172 2.34, C180 2.35", "C172": "H176 1.08, H177 1.08, H128 1.40, C171 1.47, Ru169 2.34"}, "bader_charges_e": {"O81": -0.92, "H128": 0.36, "Ru169": 0.85, "C172": -0.26}, "moments_muB": {"cell": -5.3, "O81": -0.09, "H128": 0.0, "Ru169": -0.01, "C172": -0.01}, "work_function_eV": 4.68, "dipole_e_Å": 0.51}, {"state": "the products on the surface", "energy_eV": -0.31, "lengths_Å": {"H128–C172": 1.09, "Ru169–O81": 2.15, "O81–H128": 2.71, "Ru169–C172": 3.17}, "height_of_its_Ru_above_the_undisturbed_layer's_highest_heavy_atom_Å": -0.3, "other_changes_among_the_surface's_own_bonds": "O108–Ru121 formed, and Ru91–O117 parted", "bonded_neighbours_Å": {"O81": "Ru91 1.99, Ru121 2.00, Ru169 2.15", "H128": "C172 1.09", "Ru169": "C182 1.82, C184 1.88, C173 2.19, C171 2.23, C170 2.35, O81 2.15", "C172": "H177 1.09, H176 1.09, H128 1.09, C171 1.50"}, "bader_charges_e": {"O81": -0.94, "H128": 0.04, "Ru169": 0.92, "C172": 0.01}, "moments_muB": {"cell": -5.15, "O81": -0.11, "H128": 0.0, "Ru169": 0.0, "C172": 0.0}, "work_function_eV": 4.89, "dipole_e_Å": 0.33}], "notes_on_the_results": {"doubts": ["Bonds that the equation doesn't show have changed in the reaction's top (Ru169–C180 parted), and its energy includes that.", "Bonds that the equation doesn't show have changed in the products on the surface (Ru169–C180 parted), and its energy includes that."]}}, {"sort": "loss of its CO to the gas", "equation": "Ru(tmm)(CO)₃ → Ru(tmm)(CO)₂* + CO"}], "not_searched": ["No attack on the inhibitor was searched, since none of the usual sorts suits it and this precursor.", "The clean face's reaction Ru(tmm)(CO)₃ → Ru(CO)₃* + tmm* wasn't searched here.", "The clean face's reaction Ru(tmm)(CO)₃ → C₇H₅O₃Ru* + H*, by C–H scission wasn't searched here.", "The clean face's reaction Ru(tmm)(CO)₃ → Ru(tmm)(CO)₂* + CO*, and then CO leaves to the gas wasn't searched here."], "rates": {"celsius": [150, 250, 350], "gas_pressure_Pa": 10, "log10_collisions_with_a_site_per_second": [4.2, 4.2, 4.1], "the_whole_molecule": {"vibrations": "estimated", "entropy_of_adsorption_J_per_mol_K_at_250_C_and_1_bar": -207, "desorption": {"log10_prefactor_per_second_at_250_C": 18.8, "arrhenius_activation_energy_eV_at_250_C": {"r²SCAN+rVV10": 0.6}, "log10_rate_constant_per_second": {"r²SCAN+rVV10": [11.6, 13.0, "at once"], "rev-vdW-DF2": ["at once", "at once", "at once"], "optB88-vdW": [12.4, "at once", "at once"]}}, "log10_share_of_sites_taken_if_it_did_not_react": {"r²SCAN+rVV10": [-7.4, -8.8, -9.7], "rev-vdW-DF2": [-13.6, -13.8, -14.0], "optB88-vdW": [-8.1, -9.4, -10.3], "spread": [6.2, 5.0, 4.3]}}, "reactions": [{"equation": "O–H* + Ru(tmm)(CO)₃ → O–Ru(CO)₃(tmm·H)*, where the product has changes beyond this equation (1 CO parted from the Ru)", "note": "By r²SCAN+rVV10 at 150 °C its product mostly falls back, so its rate rests on the assumed further step, and would be higher if that is quicker.", "vibrations": "estimated", "over_its_transition_state_from_the_bound_molecule": {"log10_prefactor_per_second_at_250_C": 13.3, "log10_rate_constant_per_second": {"r²SCAN+rVV10": [-0.4, 2.2, 4.0], "rev-vdW-DF2": [1.8, 4.0, 5.5], "optB88-vdW": [0.0, 2.6, 4.3], "spread": [2.2, 1.8, 1.5]}}, "log10_rate_per_site_per_second_if_it_were_the_only_reaction": {"r²SCAN+rVV10": [-11.8, -12.3, -12.6], "rev-vdW-DF2": [-17.6, -17.0, -16.6], "optB88-vdW": [-12.6, -13.0, -13.2], "spread": [5.8, 4.7, 4.0]}}, {"equation": "Ru(tmm)(CO)₃ → Ru(tmm)(CO)₂* + CO"}]}}, "notes_on_the_results": {"doubts": ["This is one patch of 1.6 nm², whose sites differ from each other and from other patches', and it has many forms of much the same energy. Its thickness and oxygen content were set, and not calculated. In r²SCAN+rVV10 some of its Ru have weak moments, which weren't checked against a measurement."]}, "run_times": ["annealing of the layer with the learned potential PET-MAD and D3(BJ), 2 runs (168 to 180 atoms): 402 to 496 s each on 16 vCPUs (AMD EPYC, Intel Xeon).", "search for the precursor's poses on the layer with the learned potential PET-MAD and D3(BJ), 2 runs (185 to 197 atoms): 1,023 to 1,157 s each on 16 vCPUs (AMD EPYC).", "search for the precursor's reaction in the layer with the learned potential PET-MAD and D3(BJ), 4 runs (185 to 197 atoms): 3,414 to 5,076 s each on 16 vCPUs (AMD EPYC).", "r²SCAN+rVV10 relaxation of a molecule in the DFT code, with the learned potential PET-MAD choosing the steps, 2 runs (2 to 17 atoms): 14 to 42 s each on 8 vCPUs (AMD EPYC).", "r²SCAN+rVV10 single point of a molecule in the DFT code, with a search for lower electronic states, 2 runs (2 to 17 atoms): 18 to 45 s each on 8 vCPUs (AMD EPYC).", "a run of the DFT code that needed more memory, 11 runs (180 to 197 atoms): 1,259 to 5,461 s each on 16 vCPUs (AMD EPYC, Intel Xeon).", "r²SCAN+rVV10 relaxation, with the learned potential PET-MAD choosing the steps, 7 runs (180 to 197 atoms): 955 to 4,165 s each on 32 vCPUs (AMD EPYC, Intel Xeon).", "anneals by molecular dynamics, and relaxations with a learned potential, and not DFT, 8 runs (185 to 197 atoms): 145 to 309 s each on one shared H100.", "r²SCAN+rVV10 relaxation, with the learned potential PET-MAD choosing the steps, 3 runs (168 to 183 atoms): 1,278 to 3,738 s each on 16 vCPUs (AMD EPYC, Intel Xeon).", "r²SCAN+rVV10 single point, with a search for lower electronic states, 12 runs (168 to 197 atoms): 1,027 to 3,807 s each on 16 vCPUs (AMD EPYC, Intel Xeon).", "r²SCAN+rVV10 search for a saddle in the DFT code, with the learned potential PET-MAD choosing the steps, 2 runs (185 to 197 atoms): 1,104 to 7,053 s each on 32 vCPUs (Intel Xeon).", "r²SCAN+rVV10 held relaxation, with the learned potential PET-MAD choosing the steps, 2 runs (185 to 197 atoms): 1,076 to 1,853 s each on 32 vCPUs (AMD EPYC).", "rev-vdW-DF2 single point, with a search for lower electronic states, 12 runs (168 to 197 atoms): 601 to 3,551 s each on 16 vCPUs (AMD EPYC, Intel Xeon).", "optB88-vdW single point, with a search for lower electronic states, 12 runs (168 to 197 atoms): 630 to 5,490 s each on 16 vCPUs (AMD EPYC, Intel Xeon).", "rev-vdW-DF2 single point of a molecule in the DFT code, with a search for lower electronic states, 2 runs (2 to 17 atoms): 12 to 36 s each on 8 vCPUs (AMD EPYC).", "optB88-vdW single point of a molecule in the DFT code, with a search for lower electronic states, 2 runs (2 to 17 atoms): 10 to 38 s each on 8 vCPUs (AMD EPYC)."]}